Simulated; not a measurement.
{"material": "amorphous SiO₂/largely crystalline HfO₂ with an oxide layer of 75% Ti and 25% Hg", "family": "dipole layers between amorphous silica and largely crystalline hafnia", "design": {"dopant": "Ti", "codopant": "Hg", "share": 25}, "added_cations_1e14_per_cm2": {"Hg": 1.81, "Ti": 5.44}, "method": "Learned potentials made this structure. NEP89 quenched the two films, and PET-MAD relaxed them, and then, with every mass set to 25 u, melted the middle of the stack at 5000 K, held it at 3200 K for 4.5 ps, cooled it to 1400 K in 9 ps and then to 100 K, and relaxed it. r²SCAN at 500 eV (PAW, Γ point, dipole correction) then relaxed it for up to 12 steps, towards 0.12 eV/Å. Atoms tagged 0 stayed where the potentials put them, and those tagged 2 moved as one body. The undoped stacks' and crystalline oxides' values were calculated beforehand in the DFT code, with the same PAW files. A threshold shift is the vacuum step of a blank, which is the same stack with a layer of HfO₂, less this stack's.", "check_against_measurements": "This method missed its check: for six elements, differences between mean shifts were 0.32 V off, where 0.25 was allowed and predicting no change gives 0.44. That supports a large change's direction, and not its size. The other quantities are unchecked. No measured shift was compared for Hg. Measured with Ti alone, in other stacks: about +0.25 V for 1 nm of its oxide (Maeng et al., Applied Physics Letters 96, 082905, 2010).", "limits": "There is no silicon channel, gate metal or fixed charge, and the layer was put at the interface by hand. The potentials have no explicit long-range electrostatics. PET-MAD's energies favour large dipoles more than r²SCAN's do, so it probably exaggerates differences between layers. The slab's free faces can set its gap. The melt's height is fixed by an assumed volume for each oxide, which the added thickness mostly repeats.", "note": "This is one small glass. Its step scatters from glass to glass by 0.6 to 1.2 V, depending on the layer, so only the mean of many is a prediction. A state's shares are as the DFT code divides it among the atoms, and another division would give other shares.", "zero_of_the_shifts": "The blank only adds HfO₂ to HfO₂, which should shift nothing, yet its vacuum step lies 0.26 ± 0.05 V from that of the stack with no layer, for an unknown cause. So the zero of these shifts is unsure by about that much, and those from the blank were mostly more negative than the measured ones.", "threshold_shift_of_all_cells_V": {"mean": -0.39, "standard_error": 0.068, "cells": 112, "mean_from_the_stack_with_no_layer": -0.12}, "r2SCAN": {"vacuum_step_hafnia_less_silica_eV": -0.189, "slab_gap_eV": 1.698, "highest_filled_state_shares": {"O": 0.96, "Si": 0.0, "Hf": 0.04, "Ti": 0.0, "Hg": 0.0}, "lowest_empty_state_shares": {"O": 0.43, "Si": 0.02, "Hf": 0.01, "Ti": 0.04, "Hg": 0.5}, "threshold_shift_V": -1.088, "largest_force_left_eV_per_angstrom": 0.107, "dopants": {"Hg": {"effective_coordination_number": 2.76, "oxygen_bond_angstrom": 2.111, "share_of_its_oxygens_on_Si": 0.83, "share_of_its_oxygens_on_Hf": 0.33}, "Ti": {"effective_coordination_number": 4.73, "oxygen_bond_angstrom": 1.902, "share_of_its_oxygens_on_Si": 0.19, "share_of_its_oxygens_on_Hf": 0.89}}, "Si_O_Si_bridges": 42, "oxygens_on_one_Si": 12, "O_O_bonds": 0}, "structure_from_the_learned_potentials": {"cell_angstrom": [10.5, 10.5, 29.0], "elements": "O O O O O O Si O Si Si Si O O O O O Si Si Si O O O O O O Si Si Si O O O Si O O O O Si O O O O Si O O O O Si Si O O Si Si O O Si O O O O O Si Si Si Si O O O Si O O O Si O O Hf O O Hf Hf Hf O O O Hf O O O O Hf O O O Hf O O Hf O O O O Hf O Hf O O Hf O O O O O O Hf Hf Hf O Hf Hf O O O Hf Hf O Hf O O O Hf O Hf O O O O O O O O Hf Hf O O Hf O Ti O Ti O O Hg O O O O Ti O Ti Ti O O Ti O Hg O O", "tags": "0100011001001011101011011001110111101000011011110111000011000001101010102222111211211221221221212221112212222111221111111222111212112121212222111111111111111111111111", "positions_angstrom": [[2.609, 7.785, 8.304], [9.664, 5.537, 13.913], [5.663, 5.964, 8.521], [4.306, 8.141, 6.356], [8.296, 1.01, 6.193], [9.279, 9.394, 10.112], [9.864, 2.882, 11.473], [8.242, 5.737, 7.516], [5.286, 4.387, 8.455], [0.335, 6.566, 14.247], [10.488, 8.053, 6.47], [6.395, 3.799, 7.446], [3.562, 2.997, 11.834], [2.153, 3.563, 5.736], [5.37, 3.799, 9.996], [1.137, 0.091, 10.124], [2.122, 3.64, 11.512], [8.825, 5.439, 6.03], [1.27, 7.346, 9.075], [3.838, 4.085, 7.793], [4.915, 1.215, 10.28], [1.849, 5.201, 11.786], [0.274, 1.742, 6.026], [8.846, 3.353, 12.648], [6.699, 0.147, 13.097], [6.728, 1.001, 6.523], [0.624, 3.317, 6.27], [2.889, 1.363, 14.805], [7.607, 7.203, 9.841], [9.459, 1.461, 10.798], [6.477, 1.127, 8.151], [5.744, 0.223, 9.29], [0.699, 7.322, 12.881], [6.74, 9.809, 10.167], [5.992, 2.52, 12.362], [6.797, 8.0, 7.54], [0.726, 4.238, 9.296], [1.538, 8.068, 5.952], [9.853, 0.628, 8.221], [2.889, 5.972, 6.281], [6.051, 10.086, 6.099], [1.9, 6.839, 11.908], [9.929, 3.986, 10.264], [4.785, 4.361, 5.376], [4.642, 4.856, 14.577], [1.978, 3.434, 9.916], [4.97, 2.631, 11.096], [10.077, 0.284, 9.792], [9.567, 6.902, 5.732], [1.041, 5.775, 9.15], [5.988, 1.48, 13.64], [7.89, 8.753, 10.575], [9.976, 4.324, 5.701], [4.895, 9.647, 8.421], [7.15, 6.618, 8.334], [6.222, 2.207, 5.539], [9.594, 0.317, 15.563], [1.525, 7.741, 10.606], [7.487, 4.775, 5.267], [0.604, 3.731, 7.825], [3.409, 4.463, 6.259], [5.507, 8.925, 7.102], [6.265, 3.812, 5.825], [8.468, 4.498, 13.757], [3.343, 7.12, 12.496], [0.049, 7.833, 8.122], [7.061, 5.234, 13.502], [2.859, 7.511, 6.721], [7.844, 8.381, 12.13], [9.984, 9.557, 6.121], [6.642, 1.788, 15.137], [9.77, 0.587, 6.614], [8.866, 3.525, 21.719], [1.874, 8.776, 21.726], [7.117, 10.19, 22.204], [3.617, 1.13, 23.733], [0.221, 2.204, 19.683], [1.743, 9.001, 19.525], [1.981, 3.12, 19.663], [5.368, 2.277, 23.307], [5.881, 9.514, 15.379], [0.759, 9.037, 17.483], [3.622, 8.821, 23.684], [8.921, 2.152, 16.034], [3.25, 0.745, 16.265], [1.87, 6.054, 21.916], [7.12, 6.38, 23.728], [3.003, 8.148, 15.394], [7.118, 4.939, 22.203], [1.869, 3.526, 21.722], [0.053, 10.051, 20.072], [5.372, 3.523, 21.72], [3.618, 10.189, 22.207], [5.65, 4.538, 17.742], [8.868, 8.774, 21.722], [5.198, 0.677, 16.376], [0.12, 6.38, 23.73], [5.367, 0.802, 21.918], [7.119, 1.131, 23.729], [1.884, 0.42, 13.997], [5.392, 0.387, 19.509], [5.384, 1.802, 18.008], [8.868, 2.277, 23.304], [3.62, 3.572, 23.678], [7.207, 9.964, 20.073], [1.871, 7.525, 23.308], [1.869, 0.804, 21.918], [0.118, 1.132, 23.731], [3.621, 6.378, 23.729], [0.04, 3.239, 16.011], [3.688, 4.794, 19.904], [6.696, 4.73, 20.083], [0.119, 10.191, 22.207], [3.619, 4.939, 22.202], [8.948, 8.875, 19.638], [0.08, 7.717, 15.37], [6.629, 8.207, 16.831], [3.961, 6.752, 14.404], [8.835, 4.471, 18.656], [8.043, 3.873, 15.206], [8.458, 6.921, 19.324], [5.37, 7.526, 23.304], [1.869, 2.277, 23.306], [0.118, 8.822, 23.682], [4.162, 6.042, 18.404], [3.525, 10.036, 20.012], [6.767, 2.112, 20.006], [8.869, 0.801, 21.916], [1.789, 7.364, 16.675], [5.367, 8.774, 21.719], [6.204, 4.983, 15.717], [5.884, 7.118, 18.563], [5.37, 6.051, 21.914], [0.277, 7.555, 19.696], [7.116, 8.823, 23.679], [2.839, 7.611, 18.519], [7.119, 3.574, 23.68], [3.894, 2.218, 19.933], [0.116, 3.573, 23.677], [0.119, 4.941, 22.204], [8.87, 7.526, 23.307], [8.87, 6.053, 21.916], [0.573, 4.789, 20.066], [8.822, 2.712, 19.598], [0.516, 5.818, 17.387], [1.664, 4.073, 16.16], [3.101, 5.678, 16.8], [9.682, 9.186, 16.238], [2.489, 2.927, 14.976], [7.592, 6.192, 16.799], [6.456, 6.418, 11.842], [5.555, 9.752, 17.832], [8.1, 8.461, 15.177], [4.44, 1.259, 14.139], [1.636, 5.795, 14.852], [6.904, 8.959, 13.827], [5.418, 6.857, 15.92], [7.262, 5.732, 18.591], [5.404, 3.294, 19.57], [8.445, 9.072, 17.639], [0.86, 2.82, 12.163], [10.198, 5.895, 18.952], [8.465, 1.835, 17.843], [1.599, 0.148, 12.07], [5.597, 7.735, 13.46], [2.163, 3.398, 17.737]]}, "structure_after_r2SCAN": {"cell_angstrom": [10.5, 10.5, 29.0], "elements": "O O O O O O Si O Si Si Si O O O O O Si Si Si O O O O O O Si Si Si O O O Si O O O O Si O O O O Si O O O O Si Si O O Si Si O O Si O O O O O Si Si Si Si O O O Si O O O Si O O Hf O O Hf Hf Hf O O O Hf O O O O Hf O O O Hf O O Hf O O O O Hf O Hf O O Hf O O O O O O Hf Hf Hf O Hf Hf O O O Hf Hf O Hf O O O Hf O Hf O O O O O O O O Hf Hf O O Hf O Ti O Ti O O Hg O O O O Ti O Ti Ti O O Ti O Hg O O", "tags": "0100011001001011101011011001110111101000011011110111000011000001101010102222111211211221221221212221112212222111221111111222111212112121212222111111111111111111111111", "positions_angstrom": [[2.609, 7.785, 8.304], [9.786, 5.372, 13.826], [5.663, 5.964, 8.521], [4.306, 8.141, 6.356], [8.296, 1.01, 6.193], [9.353, 9.343, 10.065], [9.96, 2.793, 11.469], [8.242, 5.737, 7.516], [5.286, 4.387, 8.455], [0.428, 6.411, 14.211], [10.488, 8.053, 6.47], [6.395, 3.799, 7.446], [3.638, 2.966, 11.814], [2.153, 3.563, 5.736], [5.411, 3.764, 9.975], [1.223, 0.025, 10.016], [2.199, 3.6, 11.492], [8.825, 5.439, 6.03], [1.27, 7.335, 9.075], [3.838, 4.085, 7.793], [4.958, 1.17, 10.291], [1.908, 5.159, 11.749], [0.274, 1.742, 6.026], [8.933, 3.181, 12.657], [6.826, 0.055, 13.013], [6.728, 1.001, 6.523], [0.624, 3.317, 6.27], [3.021, 1.242, 14.72], [7.66, 7.178, 9.81], [9.565, 1.376, 10.794], [6.477, 1.127, 8.151], [5.781, 0.193, 9.292], [0.767, 7.24, 12.882], [6.81, 9.769, 10.118], [6.092, 2.454, 12.326], [6.797, 8.0, 7.54], [0.768, 4.217, 9.301], [1.538, 8.068, 5.952], [9.853, 0.628, 8.221], [2.889, 5.972, 6.281], [6.051, 10.086, 6.099], [1.961, 6.798, 11.888], [9.99, 3.924, 10.281], [4.785, 4.361, 5.376], [4.754, 4.748, 14.461], [2.035, 3.413, 9.891], [5.044, 2.594, 11.089], [10.151, 0.228, 9.761], [9.567, 6.902, 5.732], [1.055, 5.76, 9.133], [6.115, 1.374, 13.578], [7.963, 8.72, 10.545], [9.976, 4.324, 5.701], [4.895, 9.647, 8.421], [7.15, 6.618, 8.334], [6.222, 2.207, 5.539], [9.707, 0.159, 15.474], [1.535, 7.711, 10.606], [7.487, 4.775, 5.267], [0.604, 3.731, 7.825], [3.409, 4.463, 6.259], [5.507, 8.925, 7.102], [6.265, 3.812, 5.825], [8.578, 4.346, 13.748], [3.416, 7.084, 12.427], [0.049, 7.833, 8.122], [7.189, 5.1, 13.476], [2.859, 7.511, 6.721], [7.973, 8.312, 12.081], [9.984, 9.557, 6.121], [6.771, 1.649, 15.08], [9.77, 0.587, 6.614], [8.997, 3.312, 21.631], [2.004, 8.563, 21.638], [7.247, 9.977, 22.116], [3.747, 0.917, 23.645], [0.351, 2.004, 19.592], [1.877, 8.814, 19.461], [2.107, 2.909, 19.59], [5.499, 2.064, 23.219], [5.987, 9.374, 15.299], [0.87, 8.888, 17.402], [3.753, 8.608, 23.596], [9.041, 1.987, 15.963], [3.362, 0.599, 16.17], [2.0, 5.841, 21.828], [7.25, 6.168, 23.64], [3.088, 7.988, 15.337], [7.249, 4.726, 22.115], [2.0, 3.313, 21.634], [0.176, 9.845, 19.989], [5.502, 3.31, 21.632], [3.748, 9.976, 22.12], [5.756, 4.374, 17.638], [8.999, 8.561, 21.634], [5.313, 0.536, 16.3], [0.251, 6.167, 23.643], [5.498, 0.589, 21.831], [7.25, 0.918, 23.641], [2.038, 0.308, 13.871], [5.53, 0.189, 19.437], [5.508, 1.634, 17.937], [8.998, 2.064, 23.216], [3.75, 3.359, 23.59], [7.338, 9.765, 19.982], [2.001, 7.312, 23.22], [2.0, 0.591, 21.83], [0.249, 0.919, 23.643], [3.751, 6.166, 23.641], [0.164, 3.069, 15.934], [3.805, 4.6, 19.823], [6.818, 4.532, 19.982], [0.249, 9.978, 22.119], [3.75, 4.726, 22.114], [9.076, 8.662, 19.565], [0.149, 7.51, 15.367], [6.749, 8.052, 16.756], [4.091, 6.65, 14.316], [8.949, 4.275, 18.556], [8.165, 3.739, 15.195], [8.577, 6.716, 19.24], [5.5, 7.313, 23.216], [1.999, 2.064, 23.218], [0.248, 8.609, 23.594], [4.271, 5.851, 18.335], [3.658, 9.844, 19.921], [6.908, 1.917, 19.926], [8.999, 0.588, 21.828], [1.901, 7.179, 16.621], [5.498, 8.561, 21.632], [6.298, 4.846, 15.634], [5.995, 6.936, 18.469], [5.5, 5.838, 21.826], [0.393, 7.357, 19.581], [7.247, 8.61, 23.591], [2.955, 7.418, 18.455], [7.249, 3.361, 23.592], [4.021, 2.023, 19.86], [0.246, 3.36, 23.59], [0.249, 4.728, 22.116], [9.0, 7.313, 23.219], [9.0, 5.84, 21.829], [0.69, 4.583, 19.977], [8.952, 2.532, 19.518], [0.658, 5.595, 17.305], [1.782, 3.92, 16.104], [3.239, 5.517, 16.706], [9.82, 9.036, 16.188], [2.619, 2.798, 14.888], [7.709, 6.037, 16.716], [6.652, 6.306, 11.83], [5.679, 9.594, 17.738], [8.209, 8.318, 15.087], [4.569, 1.146, 14.061], [1.736, 5.639, 14.784], [7.017, 8.862, 13.778], [5.543, 6.728, 15.812], [7.382, 5.541, 18.497], [5.53, 3.086, 19.491], [8.57, 8.884, 17.564], [0.961, 2.745, 12.138], [10.322, 5.687, 18.865], [8.615, 1.633, 17.765], [1.726, 0.051, 11.954], [5.72, 7.618, 13.364], [2.299, 3.237, 17.666]]}, "run_times": ["melt and quench of 2 cells with the learned potential PET-MAD, 64 runs (166 atoms): 3,304 to 5,383 s each on 4 vCPUs (AMD EPYC, Intel Xeon).", "r²SCAN relaxation, 123 runs (166 atoms): 114 to 1,283 s each on 16 vCPUs (AMD EPYC, Intel Xeon).", "HSE06 single point, 4 runs (166 atoms): 434 to 530 s each on 16 vCPUs (AMD EPYC)."]}